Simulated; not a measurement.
{"formula": "Mg3ZnTe4", "space_group": "P-43m", "property": "second-order optical susceptibility", "method": {"name": "r²SCAN perturbation theory to third order, for the electrons at low frequency with the ions held, on the structure from r²SCAN+rVV10", "program": "The DFT code, with our own scripts for the figures over directions", "known_error": "In our tests on 17 crystals with gaps over 1.5 eV in r²SCAN, a main entry was typically 15% from the one measured with infrared light and at worst 3 times it, in NaNO₂, and small entries were far rougher."}, "notes": ["The response has local fields but no excitons, and keeps r²SCAN's own gap, which is about 2.4 eV on its k-mesh, though a mesh can miss the band edges.", "d is half of χ⁽²⁾, in Voigt's notation with x, y and z along a, b and c. Symmetry, and Kleinman's at low frequency, gives the entries that aren't listed, and all change sign in the inverted crystal.", "A powder's d is Kurtz and Perry's root mean square over orientations, which ignores phase matching. The largest d is a size, without its sign.", "Miller's ratio is the powder's d over the cube of the mean linear susceptibility.", "A direction in square brackets is a lattice vector's.", "The values leave out spin–orbit coupling.", "The remaining notes are on the crystal's structure and ground state.", "The gap in r²SCAN+rVV10 is typically 20 to 30% too narrow, by our tests.", "With spin–orbit coupling a gap in r²SCAN+rVV10 is usually too narrow, so it needn't be nearer the real one than the gap without."], "values": {"powder_d_pm_per_V": 13.4, "largest_d_with_pump_and_harmonic_polarised_alike_pm_per_V": 18.3, "light_polarised_for_that_d": "along [111]", "d_pm_per_V": {"d14": 15.9}, "refractive_index": 2.36, "miller_ratio_pm_per_V": 0.14}, "structure": {"cell": {"a": 6.352}, "sites": [["Mg", "3c", 0, 0.5, 0.5], ["Zn", "1a", 0, 0, 0], ["Te", "4e", 0.2421, 0.2421, 0.2421]], "relaxed_in": "r²SCAN+rVV10", "starting_structure": "a calculated one from the Alexandria database"}, "ground_state": {"method": "r²SCAN+rVV10", "program": "dft", "energy_above_hull_meV_per_atom": 15, "magnetic_order": "none"}, "run_times": {"this_property": ["r²SCAN DFPT Raman tensors and χ⁽²⁾ with their ground state (8 atoms, 4×4×4 k-mesh, 5×5×5 k-mesh for the density and further k-points of its own for the field's response): 38 s on 16 vCPUs (AMD EPYC)."]}}